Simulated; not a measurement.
{"title": "SbH₃(g) → SbH₂* + H*, at the two atoms of one dimer (bare In and bare P) on InP(001)-2×4 with mixed dimers", "sort": "dissociative adsorption", "process": "epitaxy on InP from the vapour, or its doping, pretreatment or contamination", "equation": "SbH₃(g) → SbH₂* + H*", "surface": "InP(001)-2×4 with mixed dimers: one In–P dimer on a whole layer of paired In atoms. It is clean. The site is the two atoms of one dimer (In and P), which are bare. In the equation, * marks a group on the surface.", "molecules": ["stibine"], "series": [{"series": "dissociative adsorption, as the reaction changes (crystal: InP; face: (001)-2×4 with mixed dimers; cover of the other sites: none; at the two atoms of one dimer (bare In and bare P))", "what_changes": "the reaction", "here": "SbH₃(g) → SbH₂* + H*"}, {"series": "dissociative adsorption, as the face changes (reaction: SbH₃(g) → SbH₂* + H*; crystal: InP; cover of the other sites: none)", "what_changes": "the face", "here": "(001)-2×4 with mixed dimers, at the two atoms of one dimer (bare In and bare P)"}], "method": {"slab": "The slab has 7 atomic layers, and was built at the bulk's r²SCAN+rVV10 lattice constants. Its lowest two layers are held, as is the underside's ending of H on three dangling bonds in four. The top's reconstruction and cover were chosen, and weren't tested against others. For this record DFT relaxed all but the 56 held atoms of the slab's 124 (In₅₀P₅₀H₂₄), in a periodic cell of 16.65 by 16.65 Å at 90° (2.77 nm²) that is 27.5 Å high. Any DFT that went into making the slab beforehand, as for its lattice constants, was done in our DFT code, another plane-wave PAW code.", "dft": "Plane-wave PAW DFT in VASP 6.6.1, with a cutoff of 500 eV, the single k-point (0.25, 0.25), Gaussian smearing of 0.02 eV and a dipole correction. Each gas is one molecule in a box, at the same cutoff. The PAW datasets are VASP's H_GW, In_d, P_h and Sb_GW, whose projectors are applied in real space on slabs. Structures were converged on r²SCAN+rVV10's own forces, to 0.03 eV/Å unless a doubt says otherwise, by our optimiser, in which a learned potential only chooses the next point. Each energy is then a single point from a fresh start, with its total moment held at a whole number. Where a closed shell on a slab had orbitals that polarise easily, or a narrow gap, a start with opposed moments was tried too, and a triplet if that won, if the gap was narrow or, in r²SCAN+rVV10, if one atom had filled and empty levels close together. A molecule with a small gap was tried at other total moments. Other methods began from r²SCAN+rVV10's moments, and on a slab kept an open shell's total. The lowest state is given, and that search can miss a lower one. The values in HSE06-D3(BJ), rev-vdW-DF2 and RPBE are such single points on r²SCAN+rVV10's structures, and not those methods' own minima or saddles. RPBE has no dispersion term, so can put a state that dispersion binds, as it does a large adsorbed molecule, far too high. Short launches in RPBE start each run, seed its spins, and print the charges of r²SCAN+rVV10's orbitals, which they then hold still. Their energies and forces, of which VASP can warn, aren't used.", "search": "Paths were searched with the potential PET-MAD (PET-MAD-S 1.6, learned from r²SCAN without spin), with D3(BJ) added. From 2 choices of reacting atoms it relaxed 112 poses with the bonds half made, tried to climb from 16 of them to saddles, and drove the bonds from 10 other starts, and found 14 paths, repeats included. The choices were of these sorts: SbH₂ goes to the In atom and H to the P atom; SbH₂ goes to the P atom and H to the In atom. 4 of the lowest paths were then tried in DFT. The record gives one that runs downhill from the gas if there is one, and otherwise the lowest, preferring those without side reactions. Each saddle has a negative curvature in DFT, and was followed down on both sides. A lower path, or another reaction altogether, may exist. Any barrier between the gas and the path's start wasn't searched for in DFT.", "zero_point_terms": "They are harmonic, from the vibrations of 10 atoms at and around the reacting bonds, with all the others held. Each is for r²SCAN+rVV10's own states, and needn't suit a method whose value is between others. DFT's are from central differences of 0.03 Å, which soften the turning of an X–H, so that a free H₂'s or HF's reads up to about 200i cm⁻¹. "}, "known_errors": ["This sort of step missed our check against measurements. Against 3 measured activation energies of hydrides' and HCl's sticking on Si(001) and Ge(001), with zero-point terms added and the lowest of our mechanisms for each, r²SCAN+rVV10 was off by 0.33 eV on average (98% of their mean size), and too low in each. On the same structures the error was 0.26 eV (77%) in HSE06-D3(BJ), 0.21 eV (62%) in rev-vdW-DF2, 0.19 eV (57%) in RPBE. An apparent activation energy of sticking is only a rough measure of the saddle's energy from the gas. These checks, and any counts of repeated searches, are from calculations in our DFT code, another code. On our DFT code's structures for 81 cases, VASP's barriers and energies differed from that code's by a mean 0.016 eV in r²SCAN+rVV10 (1.4% of their mean size), by 0.009 eV or less in HSE06-D3(BJ) and RPBE (under 1%), and by 0.031 eV in rev-vdW-DF2 (3%). In the 38 quickest of 64 cases that were repeated whole, r²SCAN+rVV10's values differed by a median 0.013 eV (1%). But three of those searches ended with another path or site, and had values up to fourfold, or 1.5 eV, apart.", "In 94 random steps of this kind, a second search with two to four times the tries found a path more than 0.1 eV lower, or one with no barrier, in 6, where barriers averaged 1.0 eV. Six slower ones hadn't ended, and neither search can find a mechanism that wasn't among its routes.", "In our DFT code, a finer k-mesh moved barriers and reaction energies by under 0.01 eV on average (under 1%), and by 0.17 eV at most.", "Energies are electronic ones, extrapolated to no smearing, with no zero-point, thermal or entropy terms and no spin–orbit coupling. They hold for this slab and coverage, and the slab's size wasn't varied for this case."], "reacting_bonds": {"site_and_mechanism": "SbH₂ goes to the In atom and H to the P atom", "bonds_to_form": ["Sb125–In2", "H126–P3"], "bonds_to_break": ["Sb125–H126"]}, "outcome": "One saddle was found on the path.", "values": [{"quantity": "barrier", "definition": "The energy of the saddle less that of the adsorbed complex. The path itself starts 0.26 eV above the latter, and no barrier between those two was calculated.", "eV": {"r²SCAN+rVV10": 0.74, "HSE06-D3(BJ)": 0.85, "rev-vdW-DF2": 0.71, "RPBE": 0.57}, "agreement": "The slab's 3 methods with dispersion span 0.14 eV, or 19% of r²SCAN+rVV10's value.", "zero_point_term_to_add_eV": {"r²SCAN+rVV10": -0.09}}, {"quantity": "saddle's energy from the gas", "definition": "The energy of the saddle less that of the reactants apart. It's negative where the saddle lies below the gas's level.", "eV": {"r²SCAN+rVV10": 0.2, "HSE06-D3(BJ)": 0.14, "rev-vdW-DF2": 0.23, "RPBE": 0.56}, "agreement": "The slab's 3 methods with dispersion agree on the sign, and span 0.09 eV, or 45% of r²SCAN+rVV10's value. RPBE, without dispersion, has the same sign as r²SCAN+rVV10.", "zero_point_term_to_add_eV": {"r²SCAN+rVV10": -0.07}}, {"quantity": "reverse barrier", "definition": "The energy of the saddle less that of the path's end.", "eV": {"r²SCAN+rVV10": 1.47, "HSE06-D3(BJ)": 1.54, "rev-vdW-DF2": 1.36, "RPBE": 1.44}, "agreement": "The slab's 3 methods with dispersion span 0.18 eV, or 12% of r²SCAN+rVV10's value.", "zero_point_term_to_add_eV": {"r²SCAN+rVV10": -0.12}}, {"quantity": "adsorption energy", "definition": "The energy of the adsorbed complex less that of the reactants apart. It's negative where the gas binds, before it reacts. Only places near the reacting sites were searched.", "eV": {"r²SCAN+rVV10": -0.54, "HSE06-D3(BJ)": -0.72, "rev-vdW-DF2": -0.48, "RPBE": -0.02}, "agreement": "The slab's 3 methods with dispersion agree on the sign, and span 0.24 eV, or 44% of r²SCAN+rVV10's value.", "zero_point_term_to_add_eV": {"r²SCAN+rVV10": 0.02}}, {"quantity": "reaction energy", "definition": "The energy of the path's end less that of the reactants apart. It's negative where the step releases energy. The product is the minimum in which this path ends, and may not be the lowest.", "eV": {"r²SCAN+rVV10": -1.26, "HSE06-D3(BJ)": -1.4, "rev-vdW-DF2": -1.13, "RPBE": -0.88}, "agreement": "The slab's 3 methods with dispersion agree on the sign, and span 0.27 eV, or 21% of r²SCAN+rVV10's value. RPBE, without dispersion, has the same sign as r²SCAN+rVV10.", "zero_point_term_to_add_eV": {"r²SCAN+rVV10": 0.05}}], "rate_constants": {"about": "log₁₀ of rates in s⁻¹ over one saddle at one site, by harmonic transition-state theory. Each takes its method's energies, and r²SCAN+rVV10's quantum vibrations of the atoms that the zero-point terms cover, with those under 50 cm⁻¹ raised to that. The spread is that of the methods with dispersion. It isn't the whole error, since tunnelling, other paths, anharmonic motion and the other atoms' entropy are left out. None is given where a barrier is too low for the theory, or from a molecule that the method binds by under 3kT. They haven't been checked against measurements, and aren't rates of growth or etching.", "tables": [{"of": "From the gas over the saddle. It's for a free site and an ideal gas at 1 Torr, and holds while adsorbed molecules mostly desorb again. None is given where they would mostly fill the site.", "rates": [{"celsius": 400, "log10_per_second": {"r²SCAN+rVV10": 1.1, "HSE06-D3(BJ)": 1.6, "rev-vdW-DF2": 0.9, "RPBE": -1.5}, "spread_in_decades": 0.7}, {"celsius": 550, "log10_per_second": {"r²SCAN+rVV10": 1.5, "HSE06-D3(BJ)": 1.9, "rev-vdW-DF2": 1.3, "RPBE": -0.7}, "spread_in_decades": 0.6}, {"celsius": 700, "log10_per_second": {"r²SCAN+rVV10": 1.7, "HSE06-D3(BJ)": 2.1, "rev-vdW-DF2": 1.6, "RPBE": -0.1}, "spread_in_decades": 0.5}]}, {"of": "From the adsorbed complex over the saddle. The molecule can desorb instead, so this doesn't rank gases by how readily they react.", "rates": [{"celsius": 400, "log10_per_second": {"r²SCAN+rVV10": 6.9, "HSE06-D3(BJ)": 6.0, "rev-vdW-DF2": 7.1, "RPBE": null}, "spread_in_decades": 1.1}, {"celsius": 550, "log10_per_second": {"r²SCAN+rVV10": 7.8, "HSE06-D3(BJ)": 7.1, "rev-vdW-DF2": 8.0, "RPBE": null}, "spread_in_decades": 0.9}, {"celsius": 700, "log10_per_second": {"r²SCAN+rVV10": 8.5, "HSE06-D3(BJ)": 7.9, "rev-vdW-DF2": 8.6, "RPBE": null}, "spread_in_decades": 0.7}]}, {"of": "Backwards from the path's end over the saddle.", "rates": [{"celsius": 400, "log10_per_second": {"r²SCAN+rVV10": 2.4, "HSE06-D3(BJ)": 1.9, "rev-vdW-DF2": 3.3, "RPBE": 2.6}, "spread_in_decades": 1.4}, {"celsius": 550, "log10_per_second": {"r²SCAN+rVV10": 4.3, "HSE06-D3(BJ)": 3.9, "rev-vdW-DF2": 5.0, "RPBE": 4.5}, "spread_in_decades": 1.1}, {"celsius": 700, "log10_per_second": {"r²SCAN+rVV10": 5.6, "HSE06-D3(BJ)": 5.3, "rev-vdW-DF2": 6.2, "RPBE": 5.8}, "spread_in_decades": 0.9}]}]}, "notes": ["HSE06-D3(BJ)'s exact exchange is on VASP's coarser grid (PRECFOCK = Fast). "], "states": {"about": "All of these are r²SCAN+rVV10's, unless a key names another method. An atom's number is its place in the cell, and a bonded neighbour is any atom within about 1.3 times the sum of the covalent radii, which at a saddle can be a mere contact. Energies count from the surface before the step, with any arriving gas far away. An imaginary wavenumber is from DFT's curvature along a direction that the optimiser's model gave, so its size is roughly a lower limit. Stiff vibrations are the harmonic ones above 1300 cm⁻¹, of the atoms around the reacting bonds alone. A slab's gap and edges are those of the whole thin slab at its k-points, surface states and underside included, so they aren't the material's own. Those points omit Γ, so they can overstate even the slab's gap, and serve only to compare states. Where a molecule has no bound empty level, its LUMO is a state of its box. The dipole is the whole cell's, and is positive where its positive end is on top. Bader's charges are from VASP's smooth valence density, in basins that critic2 found, and in tests lay up to 0.23 e from those of our DFT code (about 6% of Si's, and 10% of H's). ", "in_order": [{"state": "the surface before the step", "is": "a minimum", "bonded_neighbours_Å": {"In2": "P3 2.56, In11 2.82, In10 2.83", "P3": "In15 2.56, In14 2.56, In2 2.56"}, "bader_charges_e": {"In2": 0.44, "P3": -0.8}, "gap_eV": {"r²SCAN+rVV10": 1.37, "HSE06-D3(BJ)": 1.69}, "band_edges_from_the_vacuum_eV": {"r²SCAN+rVV10": {"highest_filled": -4.67, "lowest_empty": -3.3}, "HSE06-D3(BJ)": {"highest_filled": -4.76, "lowest_empty": -3.08}}, "dipole_e_Å": 0.25}, {"state": "the arriving gas", "is": "a molecule of SbH₃", "lengths_Å": {"Sb125–H126": 1.72}, "stiff_vibrations_per_cm": [1964, 1965, 1966], "bonded_neighbours_Å": {"Sb125": "H127 1.72, H126 1.72, H128 1.72", "H126": "Sb125 1.72"}, "bader_charges_e": {"Sb125": 0.88, "H126": -0.29}, "homo_lumo_gap_eV": {"r²SCAN+rVV10": 6.01, "HSE06-D3(BJ)": 6.41}}, {"state": "the adsorbed complex", "is": "a minimum off the path, the lowest that was found with the gas whole, which may lie at another site", "energy_eV": -0.54, "lengths_Å": {"Sb125–H126": 1.71, "Sb125–In9": 3.11, "H128–In12": 2.76}, "stiff_vibrations_per_cm": [1918, 1969, 1983], "bonded_neighbours_Å": {"In9": "P25 2.58, P29 2.58, In10 2.87, Sb125 3.11", "In12": "P32 2.57, P28 2.58, In11 2.88", "Sb125": "H126 1.71, H127 1.71, H128 1.71, In9 3.11", "H126": "Sb125 1.71", "H128": "Sb125 1.71"}, "bader_charges_e": {"In9": 0.55, "In12": 0.54, "Sb125": 0.89, "H126": -0.26, "H128": -0.28, "sum over the atoms from the gas": 0.08}, "gap_eV": {"r²SCAN+rVV10": 1.36, "HSE06-D3(BJ)": 1.68}, "dipole_e_Å": 0.44, "other_bonds_since_the_reactants": "In9–Sb125 formed"}, {"state": "the path's start", "is": "a minimum", "energy_eV": -0.28, "lengths_Å": {"Sb125–In2": 3.75, "H126–P3": 4.0, "Sb125–H126": 1.72}}, {"state": "the saddle", "is": "a saddle", "energy_eV": 0.2, "lengths_Å": {"Sb125–In2": 3.28, "H126–P3": 1.62, "Sb125–H126": 2.19}, "angles_deg": {"H126–Sb125–In2": 56, "Sb125–H126–P3": 152}, "imaginary_wavenumber_per_cm": 535, "stiff_vibrations_per_cm": [1665, 1935], "bonded_neighbours_Å": {"In2": "H128 2.17, P3 2.63, In10 2.82, In11 2.82, Sb125 3.28", "P3": "H126 1.62, In15 2.59, In14 2.60, In2 2.63", "Sb125": "H127 1.72, H128 1.77, H126 2.19, In2 3.28", "H126": "P3 1.62, Sb125 2.19"}, "bader_charges_e": {"In2": 0.49, "P3": -0.63, "Sb125": 0.43, "H126": -0.07, "sum over the atoms from the gas": -0.3}, "gap_eV": {"r²SCAN+rVV10": 1.05, "HSE06-D3(BJ)": 1.36}, "dipole_e_Å": 0.01, "other_bonds_since_the_reactants": "In2–H128 formed"}, {"state": "the path's end", "is": "a minimum", "energy_eV": -1.26, "lengths_Å": {"Sb125–In2": 2.82, "H126–P3": 1.42, "Sb125–H126": 4.08}, "stiff_vibrations_per_cm": [1931, 1939, 2391], "bonded_neighbours_Å": {"In2": "P3 2.72, Sb125 2.82, In10 2.84, In11 2.85", "P3": "H126 1.42, In15 2.60, In14 2.60, In2 2.72", "Sb125": "H128 1.72, H127 1.72, In2 2.82", "H126": "P3 1.42"}, "bader_charges_e": {"In2": 0.38, "P3": -0.17, "Sb125": 0.41, "H126": -0.44, "sum over the atoms from the gas": -0.61}, "gap_eV": {"r²SCAN+rVV10": 1.33, "HSE06-D3(BJ)": 1.67}, "dipole_e_Å": 0.05}]}, "structures": {"about": "Positions in Å of the reacting groups and the atoms that hold them, with the vacuum along +z. The slab is periodic in its plane, so two bonded atoms may be printed a cell apart. The minima and saddles are r²SCAN+rVV10's.", "the path's start": "In2 8.40 7.41 15.55; P3 8.39 9.97 15.85; In10 6.07 6.27 14.44; In11 10.74 6.31 14.42; In14 6.48 10.34 14.18; In15 10.30 10.32 14.17; Sb125 8.03 6.37 19.13; H126 8.09 8.07 19.35; H127 6.54 6.52 18.29; H128 8.91 6.54 17.63", "the saddle": "In2 8.39 7.22 15.76; P3 8.39 9.85 15.69; In10 6.07 6.27 14.46; In11 10.71 6.30 14.44; In14 6.35 10.36 14.16; In15 10.42 10.33 14.15; Sb125 8.43 8.07 18.93; H126 8.47 9.49 17.26; H127 6.73 8.06 18.72; H128 8.52 6.66 17.85", "the path's end": "In2 8.39 7.07 16.13; P3 8.39 9.72 15.52; In10 6.22 6.28 14.47; In11 10.58 6.31 14.48; In14 6.28 10.34 14.12; In15 10.50 10.31 14.11; Sb125 8.46 7.10 18.95; H126 8.41 10.50 16.70; H127 6.75 7.27 19.02; H128 8.32 5.39 18.97"}, "run_times": ["relaxations with the learned potential PET-MAD and D3(BJ) (124 atoms): 44 s on 8 vCPUs (AMD EPYC).", "search for the step's paths with the learned potential PET-MAD and D3(BJ) (128 atoms): 3,335 s on 16 vCPUs (AMD EPYC).", "r²SCAN+rVV10 relaxation in VASP, with the learned potential PET-MAD choosing the steps, 4 runs (124 to 128 atoms): 1,790 to 4,890 s each on 32 vCPUs (AMD EPYC, Intel Xeon).", "r²SCAN+rVV10 single point in VASP, after a rough start in RPBE, 7 runs (124 to 128 atoms): 845 to 2,618 s each on 32 vCPUs (AMD EPYC, Intel Xeon).", "r²SCAN+rVV10 relaxation of a molecule in VASP, with the learned potential PET-MAD choosing the steps (4 atoms): 80 s on 8 vCPUs (AMD EPYC).", "r²SCAN+rVV10 single point of a molecule in VASP, after a rough start in RPBE (4 atoms): 142 s on 8 vCPUs (AMD EPYC).", "r²SCAN+rVV10 search for saddles and their ends in VASP, with the learned potential PET-MAD choosing the steps (128 atoms): 16,208 s on 32 vCPUs (Intel Xeon).", "rev-vdW-DF2 single point of a molecule in VASP, after a rough start in RPBE (4 atoms): 56 s on 8 vCPUs (Intel Xeon).", "RPBE single point of a molecule in VASP, after a rough start in RPBE (4 atoms): 19 s on 8 vCPUs (AMD EPYC).", "HSE06-D3(BJ) single point of a molecule in VASP, after a rough start in RPBE (4 atoms): 43 s on 8 vCPUs (Intel Xeon).", "rev-vdW-DF2 single point in VASP, after a rough start in RPBE, 4 runs (124 to 128 atoms): 909 to 1,513 s each on 32 vCPUs (AMD EPYC).", "RPBE single point in VASP, after a rough start in RPBE, 4 runs (124 to 128 atoms): 413 to 1,027 s each on 32 vCPUs (AMD EPYC, Intel Xeon).", "HSE06-D3(BJ) single point in VASP, after a rough start in RPBE, 4 runs (124 to 128 atoms): 8,583 to 26,556 s each on 32 vCPUs (AMD EPYC, Intel Xeon).", "r²SCAN+rVV10 force constants by finite differences in VASP, 4 runs (124 to 128 atoms): 14,140 to 27,276 s each on 32 vCPUs (AMD EPYC, Intel Xeon).", "r²SCAN+rVV10 force constants by finite differences in VASP (4 atoms): 841 s on 8 vCPUs (Intel Xeon)."]}